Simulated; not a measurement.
{"formula": "ZnTi5N6", "space_group": "C2/m", "property": "orbital make-up of the electronic states", "method": {"name": "r²SCAN, with Löwdin's projections of the states", "program": "our DFT code", "known_error": "In our tests on 61 crystals, our DFT code and VASP agreed within 0.05 eV on a centre and 1 point on a share nine times in ten, but another choice of orbitals often changes a share by 10 to 60% of itself, and typically moves a centre by 0.1 eV, or by 0.3 for an early metal's d and 0.7 for a metal's p."}, "notes": ["Our DFT code projects the states on free atoms' orbitals, made orthogonal by Löwdin's method, and our own script averages over energy, so counts and shares are approximate.", "A shell's centre is the mean energy of the middle 80% of its filled states, over all its element's atoms, and its marks are the means around their 10% and 90% points. Its count includes its share of the bonds, so a formally empty shell has one too.", "What a shell has below the lowest energy that is counted, as in the 2s bands of N, O and F, is left out, so its count can be short.", "In our tests against measurement (in arXiv:1505.05245 and arXiv:2007.11150), r²SCAN put the d states of Zn and Cd 1.6 to 3.2 eV too high.", "Energies are from the Fermi level, and states are counted down to −12 eV, or −17 for Zn 3d. A shell may have gaps between its marks, so its centre is a mean and needn't be a level. Weight in a distant band can pull a mark far out, and the centre too.", "Densities of states are of both spins, and are converged to about 5%, except beside narrow peaks and in dips. Those at the Fermi level are averaged over about 0.1 eV, so beside a steep edge they take in its tail.", "The rest of the states lies in shells that aren't named, such as most elements' outer s, or in no orbital, as between the atoms. Most metals' empty p shells aren't projected on, so their neighbours' counts and shares take in part of that weight."], "values": {"filled_shells": {"Zn 3d": {"electrons_per_atom": 10.0, "centre_eV": -7.71, "lower_mark_eV": -8.2, "upper_mark_eV": -5.3}, "Ti 3d": {"electrons_per_atom": 2.4, "centre_eV": -4.04, "lower_mark_eV": -6.9, "upper_mark_eV": -0.4}, "N 2p": {"electrons_per_atom": 4.3, "centre_eV": -5.1, "lower_mark_eV": -7.4, "upper_mark_eV": -2.9}}, "states_at_the_fermi_level_per_eV_per_atom": 0.36, "mean_states_per_eV_per_atom_in_ranges_from_the_fermi_level": {"−1.5 to 0 eV": 0.21, "−0.3 to 0 eV": 0.34, "0 to 0.3 eV": 0.33, "0 to 1.5 eV": 0.55}, "shares_at_the_fermi_level_percent": {"Ti 3d": 83, "N 2p": 14, "the rest": 2}, "states_at_the_fermi_level_per_eV_per_atom_of_its_element": {"Zn 3d": 0.008, "Ti 3d": 0.71, "N 2p": 0.1}}, "structure": {"cell": {"a": 5.201, "b": 8.994, "c": 5.201, "beta": 109.66}, "sites": [["Zn", "2a", 0, 0, 0], ["Ti", "2d", 0, 0.5, 0.5], ["Ti", "4g", 0, 0.3344, 0], ["Ti", "4h", 0, 0.162, 0.5], ["N", "4i", 0.2531, 0, 0.7505], ["N", "8j", 0.2461, 0.3311, 0.744]], "relaxed_in": "r²SCAN", "starting_structure": "a calculated one from the Alexandria database"}, "ground_state": {"method": "r²SCAN", "program": "our DFT code", "energy_above_hull_meV_per_atom": 56, "magnetic_order": "none"}, "notes_on_the_results": {"notes": ["Within 1.5 eV of the Fermi level the density of states, per eV and atom and averaged over about 0.1 eV, is highest (0.94) at the upper end of that range. Within 1.5 eV of the Fermi level it is lowest (0.070) at the lower end of that range."]}, "run_times": {"this_property": ["Our DFT code, r²SCAN single point with density of states (12 atoms, 448 k-points, 3,150-point k-mesh for the density of states): 33 s on 16 vCPUs (AMD EPYC)."]}}